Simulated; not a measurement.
{"formula": "Ti2CrPtN", "space_group": "P4/mmm", "property": "optical response and colour of a metal", "method": {"name": "r²SCAN", "program": "dft", "known_error": "In our tests on 21 metals, its reflectance near 633 nm missed the measured one by 4 percentage points in the median, but by 19 to 28 in copper, TiN and AuAl₂, and in an earlier test by 38 in VN."}, "notes": ["The spectrum is that of independent particles, without local fields or spin–orbit coupling. The free electrons' damping isn't calculated, but taken as 0.1 eV. The transitions between bands are smeared by 0.1 eV, and their lifetimes, which would smooth peaks and dips, are left out.", "A reflectance is a flat surface's at normal incidence, and the colour is that of its mirror reflection in daylight. They and ε are means over polarisations. The film is free-standing and has that mean ε, and the sunlight is AM1.5G. The sphere is far smaller than the wavelength, and a value for a range is a mean over photon energy.", "These are the figures of the magnetic order that is given, and can change much with that order. The plasma energy and colour can be far off if the moments are false. Its magnetic order, with its orbitals, has less symmetry than the structure, and so adds to any difference between polarisations. Domains, or warmth, would average that part out.", "The lowest plasmon is taken as the first energy at which ε₁ rises through zero with an ε₂ under 2, or under 5 if that zero is sharp. The strongest peak of energy loss can lie far higher. Over 8 eV ε₁ often grazes zero, so the plasmon can be many eV wide, and another zero could have counted. Its energy hasn't been tested against measurement.", "The remaining notes are on the crystal's structure and ground state.", "r²SCAN can give a metal moments that are too large, or that the real one lacks, and can choose the wrong order.", "r²SCAN puts the magnetic metals Cr, Fe and Co too low in energy beside many of their compounds, so this crystal's energy above the hull may be too high."], "caution": "The crystal's structure or ground state is in some doubt; see the notes after the results.", "structure": {"cell": {"a": 4.088, "c": 3.918}, "sites": [["Ti", "2e", 0, 0.5, 0.5], ["Cr", "1a", 0, 0, 0], ["Pt", "1c", 0.5, 0.5, 0], ["N", "1b", 0, 0, 0.5]], "relaxed_in": "r²SCAN", "starting_structure": "a calculated one from the Alexandria database"}, "values": {"unscreened_plasma_energy_of_free_electrons_eV": 3.29, "polarisation_of_plasmon_and_onset": "along c", "lowest_plasmon_eV": 11.16, "interband_onset_eV": null, "reflectance_percent": {"450 nm": 49, "550 nm": 50, "633 nm": 50, "650 nm": 49}, "permittivity_at_633_nm": {"ε1": 6.9, "ε2": 20}, "interband_ε2": {"0.5 eV": 32, "0.75 eV": 24, "1 eV": 30, "1.25 eV": 27, "1.5 eV": 22, "2 eV": 20, "3 eV": 17, "5 eV": 10}, "colour_CIELAB": {"L*": 76, "a*": -1, "b*": 1, "C*": 1}, "sunlight_absorbed_by_an_opaque_piece_percent": 47, "daylight_through_a_10_nm_film_percent": 22, "width_of_hyperbolic_range_eV": null, "absorption_of_a_small_sphere_in_water_um2_per_um3": {"400 to 700 nm": 12, "700 to 1350 nm": 5.1}, "mean_interband_ε2_from_800_to_2500_nm": 26}, "ground_state": {"method": "r²SCAN", "program": "dft", "energy_above_hull_meV_per_atom": 61, "magnetic_order": "antiferromagnetic"}, "notes_on_the_results": {"notes": ["The free electrons' plasma energy is 3.29 eV (3.1 across c and 3.6 along c). The plasmon is given for light polarised along c, where the crystal conducts best. That polarisation's ε₁ first rises through zero at 0.75 eV, but with an ε₂ of 28 that is too damped to count as a plasmon. The lowest zero that is sharp, or has little loss, is the plasmon at 11.16 eV.", "For light polarised along c, the ε₂ of the transitions between bands is already over 1 at 0.3 eV, the lowest energy that is looked at, so no onset is given. A clear window, in which it stays under 1 just above the plasmon, is looked for only where the plasmon lies under 5 eV.", "At 633 nm, depending on the polarisation, it reflects 51% across c and 46% along c, a contrast of 7 points by the unrounded values.", "The absorption of a small sphere of it in water has no strong, clear peak between 0.5 and 5 eV, but rises to 46 μm² per μm³ by 5 eV. The sphere's plasmon needs ε₁ near −3.5 and a small ε₂.", "From 4.67 eV to 5.55 eV, ε₁ is negative for one polarisation and positive for another, and that is the widest of several such stretches. But to count as hyperbolic it has to be larger in size than ε₂ in both, and no such range is 0.05 eV wide. Within that stretch it comes nearest at 5.20 eV, where ε is 0.70 + 9.8i across c and −1.7 + 12i along c.", "The order of its spins splits polarisations that the structure makes alike, so its contrast between polarisations and any hyperbolic range may owe something to that order, and aren't given as values.", "The remaining notes are on the crystal's structure and ground state.", "In its magnetic order, a distortion strains the crystal by up to 0.4%, which is averaged out in the structure that is given."]}, "run_times": {"this_property": ["r²SCAN single point with independent-particle optics (10 atoms, 700 k-points, 175-point k-mesh for the optics, 145 bands, k·p interpolation between the k-points, spin-polarised): 58 s on 16 vCPUs (AMD EPYC)."]}}